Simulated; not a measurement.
{"material": "amorphous InGaZnO₄", "defect": "Ir in place of Ga", "method": "These results are calculated by density functional theory, in the hybrid HSE06 unless a key names another functional. The film is modelled by 6 periodic cells, with no surface, which were chosen from 8 for a low energy and a wide gap. First the learned potential PET-MAD-S 1.6 quenched them from the melt at about 60 K/ps, with springs to keep hot anions from pairing. r²SCAN then aged each by keeping whichever of over 100 local disturbances lowered it, and r²SCAN+rVV10 relaxed it to zero stress. Plain r²SCAN then relaxed its atoms once more. Each site is a random Ga atom of a cell. The film only relaxes about the defect, and isn't melted or annealed with it, so an impurity that was there during growth may be bonded otherwise. Our plane-wave PAW DFT code relaxed each charge at fixed volume and spin, first in r²SCAN (500 eV) from distorted starts and from the neighbouring charges' structures, and then in HSE06 (450 eV) from the best of those, at the k-point (¼, ¼, ¼), with Γ too for the band edges. Spin–orbit coupling and zero-point motion are left out. Charged cells have Kumagai and Oba's correction, and vertical levels that of Gake et al., both in our own code, with the film's dielectric constants from perturbation theory in r²SCAN, at Γ in one to three of its cells.", "known_error": "In our tests, mostly on vacancies, H and main-group guests in oxides and nitrides, a site's thermodynamic level in HSE06 moved by 0.05 eV in VASP at the same structures (root mean square), by 0.2 in a cell four times as large, and by 0.2 with 60% more starts, which moved a mean of six sites by 0.1. Most hardly moved, and a few by 1 eV or more. Those starts moved HSE06's vertical levels by 0.4 eV, and formation energies in both HSE06 and r²SCAN by 0.2, apart from two sites in Si₃N₄. Where we compared them, HSE06's gaps of such cells lay from about 1.5 eV under measured ones (SiO₂ and AlN) to about 1 over (Nb₂O₅), so whether a level near an edge is in a real film's gap isn't settled.", "check_against_measurements": "In HSE06, eleven vertical levels in amorphous oxides were 0.9 eV from measured absorption, photoemission and detrapping energies (root mean square), which misses our bar of 0.6, though an absorption also has the attraction that these leave out. The error in a change was 1.2 eV, against 2.1 for predicting none. HSE06's thermodynamic levels in two silicate glasses failed against redox potentials in melts: under 80% of pairs were in order, and changes were worse than predicting none. A melt compensates each charge and these cells don't, and the errors follow the defect's charge, by about 1 eV for each unit.", "definitions": "A level is the Fermi level at which two relaxed charges are equal in energy, whatever barrier lies between them. A vertical level keeps the atoms of its first charge, and has no attraction between electron and hole. Each method's edges are its own highest filled and lowest empty levels of the same cell with nothing added. They can be tail states, and they and the film's own traps can lie on the miscoordinated atoms that a fast quench leaves. U is the level at which a charge gains an electron less that at which it loses one. It is given only at sites where every carrier is on or beside the defect, and the spin on the Ir changes in both steps with no bond between anions made or broken, so its mean needn't be the difference of the mean levels. A carrier counts as spread if under about half of it lies in a sphere of 15 atoms' volume. So small a cell can't hold a shallow, hydrogen-like state. A state with no unpaired electron is spin-restricted. Each method has its own state of each charge, which is the lowest that it found, except that one with a spread carrier has to be 0.7 eV lower to count, and one with a carrier trapped elsewhere 0.5 eV. Charges that weren't tried can be lower, as the film itself can trap further carriers. A bond is any contact within 0.45 Å of the covalent radii's sum that no third atom bridges at over 80°. Formation energies have the Fermi level at the method's own valence edge, and exchange atoms with fcc Ir and α-Ga. They leave out what the glass itself gained, where undoing the defect shows a gain. If the Ir held all the change, its formal valence would be the charge plus 3. An atom's spin or share is that in its Voronoi cell.", "charges_tried": ["+2", "+1", "0", "−1", "−2"], "site": "3 of 6", "place_angstrom": [9.32, 9.32, 11.38], "bonds_of_the_Ga_that_was_there_in_r2scan": "O at 1.83, O at 1.84, O at 1.84, O at 1.86 Å", "the_host_cells_atoms_by_number_of_bonds_in_r2scan": {"Ga": {"4": 9, "5": 6}, "In": {"5": 5, "6": 10}, "O": {"3": 24, "4": 36}, "Zn": {"4": 10, "5": 5}}, "structure_before_relaxing_made_from_the_r2scan_host": {"lattice_angstrom": [[11.193, -0.262, -0.136], [-0.263, 10.803, -0.078], [-0.131, -0.079, 10.673]], "positions_angstrom": {"Ga1": [0.13, 7.38, 0.63], "Ga2": [2.57, 9.74, 6.59], "Ga3": [3.86, 1.04, 4.49], "Ga4": [5.54, 6.13, 0.78], "Ga5": [6.96, 1.76, 7.5], "Ga6": [7.17, 3.53, 2.09], "Ga7": [4.3, 9.15, 3.38], "Ga8": [9.48, 0.46, 6.67], "Ga9": [1.56, 3.1, 3.45], "Ga10": [9.74, 8.74, 3.86], "Ga11": [3.21, 8.13, 0.65], "Ga12": [6.94, 7.1, 3.56], "Ga13": [5.36, 2.3, 10.32], "Ga14": [8.97, 8.47, 6.85], "In15": [2.09, 1.77, 6.79], "In16": [7.76, 2.2, 4.61], "In17": [4.68, 3.79, 7.03], "In18": [1.55, 6.71, 3.29], "In19": [4.29, 6.9, 5.77], "In20": [10.52, 3.91, 1.05], "In21": [4.56, 4.21, 3.6], "In22": [0.8, 10.43, 9.0], "In23": [10.08, 5.67, 8.34], "In24": [3.47, 1.12, 1.37], "In25": [7.38, 5.16, 6.05], "In26": [1.71, 4.87, 6.41], "In27": [4.36, 10.01, 8.98], "In28": [6.05, 9.75, 5.97], "In29": [10.47, 2.58, 8.89], "O30": [6.67, 5.79, 10.16], "O31": [5.87, 8.57, 9.52], "O32": [6.16, 5.68, 4.44], "O33": [0.9, 1.2, 2.87], "O34": [2.98, 0.22, 8.07], "O35": [9.38, 7.53, 10.98], "O36": [10.04, 7.03, 6.79], "O37": [8.85, 4.21, 4.88], "O38": [2.71, 8.86, 9.72], "O39": [5.22, -0.16, 4.45], "O40": [5.42, 5.82, 7.2], "O41": [2.51, 4.77, 2.8], "O42": [8.6, 4.72, 1.95], "O43": [3.66, 4.84, 5.39], "O44": [9.15, 9.92, 8.02], "O45": [8.77, 7.16, 3.83], "O46": [5.62, 4.69, 1.85], "O47": [3.22, 7.77, 4.12], "O48": [0.42, 6.83, 9.6], "O49": [-0.2, 3.56, 3.12], "O50": [3.35, 2.34, 3.22], "O51": [8.77, 1.85, 7.92], "O52": [-0.13, 6.12, 1.99], "O53": [9.45, 4.27, 9.84], "O54": [0.45, 5.91, 4.91], "O55": [8.03, 5.49, 7.95], "O56": [7.86, 10.2, 0.2], "O57": [9.86, 1.55, 5.19], "O58": [4.2, 8.91, 6.79], "O59": [9.37, 9.59, 5.44], "O60": [5.9, 2.95, 8.68], "O61": [3.92, 3.08, 0.32], "O62": [7.15, 2.77, 0.35], "O63": [11.04, 4.04, 7.35], "O64": [5.83, 8.32, 4.36], "O65": [7.58, 0.6, 5.98], "O66": [0.3, 1.29, 7.91], "O67": [6.65, 3.17, 6.26], "O68": [9.58, 9.92, 2.47], "O69": [3.78, 6.37, 0.36], "O70": [10.19, 1.86, 0.18], "O71": [6.25, 0.13, 8.1], "O72": [2.97, 10.47, 2.74], "O73": [1.63, 8.0, 1.54], "O74": [8.46, 1.89, 2.61], "O75": [1.28, 3.08, 5.32], "O76": [-0.26, 9.97, 10.75], "O77": [1.03, 9.05, 7.35], "O78": [1.89, 1.07, 10.51], "O79": [2.33, 6.77, 6.89], "O80": [4.07, 2.02, 6.03], "O81": [2.71, 3.54, 7.93], "O82": [0.37, 8.59, 4.12], "O83": [4.63, 8.82, 1.57], "O84": [7.16, 8.22, 7.02], "O85": [6.14, 2.79, 3.45], "O86": [6.78, 7.31, 1.72], "O87": [5.08, 0.62, 0.07], "O88": [1.14, 3.99, 0.0], "O89": [2.34, 0.1, 5.33], "Zn90": [9.83, 5.36, 3.58], "Zn91": [2.28, 2.82, 9.67], "Zn92": [7.39, 9.79, 8.87], "Zn93": [10.49, 3.36, 5.53], "Zn94": [0.44, 1.03, 1.0], "Zn95": [2.74, 4.76, 0.84], "Zn96": [8.29, 6.26, 0.84], "Zn97": [6.44, 6.92, 8.48], "Zn98": [6.34, 9.05, 0.74], "Zn99": [7.48, 4.16, 9.4], "Zn100": [1.2, 10.24, 3.52], "Zn101": [8.39, 1.27, 0.77], "Zn102": [10.22, 1.29, 3.25], "Zn103": [0.48, 7.66, 5.94], "Zn104": [1.86, 7.53, 8.55], "Ir105": [9.32, 9.32, 11.38]}}, "gap_in_hse06_ev": 2.7, "gap_in_r2scan_ev": 1.5, "levels": [{"charges": "+2/+1", "above_valence_edge_in_hse06_ev": 1.37, "below_conduction_edge_in_hse06_ev": 1.33, "above_valence_edge_in_r2scan_ev": 0.71}, {"charges": "+1/0", "above_valence_edge_in_hse06_ev": 2.22, "below_conduction_edge_in_hse06_ev": 0.48, "above_valence_edge_in_r2scan_ev": 1.44}, {"charges": "0/−1", "above_valence_edge_in_hse06_ev": 3.2, "below_conduction_edge_in_hse06_ev": -0.5, "above_valence_edge_in_r2scan_ev": 2.2, "notes_on_hse06": ["Here it lies above the conduction edge, so charge −1 is at best metastable."]}, {"charges": "−1/−2", "above_valence_edge_in_hse06_ev": 3.24, "below_conduction_edge_in_hse06_ev": -0.54, "above_valence_edge_in_r2scan_ev": 2.32, "notes_on_hse06": ["Here it lies above the conduction edge, so charge −2 is at best metastable."]}], "vertical_levels": [{"from_charge": "+2", "to_charge": "+1", "above_valence_edge_in_hse06_ev": 2.3, "below_conduction_edge_in_hse06_ev": 0.41}, {"from_charge": "+1", "to_charge": "+2", "above_valence_edge_in_hse06_ev": 0.44, "below_conduction_edge_in_hse06_ev": 2.26}, {"from_charge": "+1", "to_charge": "0", "above_valence_edge_in_hse06_ev": 3.07, "below_conduction_edge_in_hse06_ev": -0.37, "notes_on_hse06": ["Here it lies within the conduction band."]}, {"from_charge": "0", "to_charge": "+1", "above_valence_edge_in_hse06_ev": 1.38, "below_conduction_edge_in_hse06_ev": 1.33}, {"from_charge": "−1", "to_charge": "0", "above_valence_edge_in_hse06_ev": 1.71, "below_conduction_edge_in_hse06_ev": 0.99}, {"from_charge": "−2", "to_charge": "−1", "above_valence_edge_in_hse06_ev": 2.2, "below_conduction_edge_in_hse06_ev": 0.5}], "u_by_charge_in_hse06_ev": {"+1": 0.85, "0": 0.98, "−1": 0.04}, "states_in_hse06": [{"charge": "+2", "unpaired_electrons": 2, "carriers": "on or beside the defect", "lowest_of_the_charges_tried_at_fermi_levels": "below 1.37 eV", "formation_energy_in_r2scan_ev": 2.9, "correction_included_in_hse06_ev": 0.69, "bonds_of_the_added_Ir": "O at 1.92, O at 1.92, O at 1.95, O at 2.00, O at 2.00, O at 2.02 Å", "atoms_with_most_spin": [{"atom": "Ir105", "spin": 1.18}, {"atom": "O68", "spin": 0.32, "from_the_added_atom_angstrom": 1.9, "bonds": "Ir at 1.92, Ga at 1.97 Å"}, {"atom": "O76", "spin": 0.12, "from_the_added_atom_angstrom": 1.9, "bonds": "Ir at 1.92, Ga at 1.99, In at 2.11 Å"}], "other_minima": [{"uncorrected_energy_over_this_in_hse06_ev": 0.42, "unpaired_electrons": 0}], "unpaired_electrons_tried_in_either_method": [0, 2, 4], "starts": {"HSE06": 2, "r²SCAN": 21}, "largest_force_ev_per_angstrom": 0.023, "relaxed_positions_of_atoms_that_moved_over_0.15_angstrom": {"Ga1": [0.18, 7.61, 0.6], "Ga8": [9.59, 0.57, 6.47], "Ga14": [9.09, 8.5, 7.2], "In20": [10.52, 4.23, 1.0], "In21": [4.64, 4.19, 3.74], "In22": [0.95, 10.37, 9.02], "In29": [10.43, 2.4, 8.87], "O31": [5.72, 8.49, 9.6], "O32": [6.28, 5.58, 4.39], "O36": [10.09, 7.05, 6.95], "O44": [9.19, 9.49, 8.88], "O45": [8.7, 7.33, 3.92], "O46": [5.47, 4.75, 1.83], "O47": [3.09, 7.82, 4.28], "O48": [0.44, 6.57, 9.73], "O49": [-0.08, 3.65, 2.9], "O51": [8.81, 1.59, 7.89], "O52": [-0.24, 6.33, 2.01], "O53": [9.39, 4.04, 9.83], "O56": [7.63, 10.22, 0.28], "O57": [9.87, 1.68, 5.05], "O59": [9.49, 9.62, 5.71], "O64": [5.72, 8.2, 4.53], "O66": [0.23, 1.13, 7.8], "O68": [9.63, 9.78, 2.12], "O69": [3.89, 6.38, 0.24], "O70": [10.03, 0.85, 0.05], "O73": [1.75, 7.89, 1.6], "O76": [0.08, 9.43, 10.7], "O82": [0.28, 8.71, 4.14], "O84": [7.26, 8.4, 7.21], "O88": [0.69, 3.31, -0.07], "Zn90": [9.76, 5.54, 3.6], "Zn92": [7.2, 9.71, 8.93], "Zn94": [0.56, 1.53, 0.96], "Zn95": [3.44, 4.69, 1.1], "Zn96": [8.32, 6.46, 0.91], "Zn101": [8.21, 1.26, 0.84], "Zn102": [10.28, 1.59, 3.13], "Ir105": [9.43, 9.6, 10.88]}}, {"charge": "+1", "unpaired_electrons": 1, "carriers": "on or beside the defect", "lowest_of_the_charges_tried_at_fermi_levels": "above 1.37 eV and below 2.22 eV", "formation_energy_in_r2scan_ev": 3.61, "correction_included_in_hse06_ev": 0.22, "bonds_of_the_added_Ir": "O at 1.91, O at 1.99, O at 2.00, O at 2.07, O at 2.09, O at 2.10 Å", "atoms_with_most_spin": [{"atom": "Ir105", "spin": 0.68}, {"atom": "O76", "spin": 0.16, "from_the_added_atom_angstrom": 1.9, "bonds": "Ir at 1.91, Ga at 2.01, In at 2.10 Å"}], "other_minima": [{"uncorrected_energy_over_this_in_hse06_ev": 0.39, "unpaired_electrons": 3}, {"uncorrected_energy_over_this_in_hse06_ev": 0.4, "unpaired_electrons": 1}], "unpaired_electrons_tried_in_either_method": [1, 3, 5], "starts": {"HSE06": 3, "r²SCAN": 29}, "largest_force_ev_per_angstrom": 0.032, "relaxed_positions_of_atoms_that_moved_over_0.15_angstrom": {"Ga1": [0.14, 7.63, 0.64], "Ga8": [9.6, 0.56, 6.47], "Ga10": [9.67, 8.91, 3.8], "Ga14": [9.07, 8.5, 7.22], "In19": [4.22, 6.91, 5.91], "In20": [10.5, 4.2, 1.04], "In21": [4.63, 4.17, 3.74], "In23": [10.1, 5.53, 8.4], "In29": [10.41, 2.36, 8.92], "O31": [5.72, 8.5, 9.61], "O32": [6.3, 5.56, 4.39], "O35": [9.38, 7.69, 11.06], "O36": [10.05, 7.03, 6.96], "O42": [8.53, 4.86, 1.93], "O44": [9.19, 9.54, 8.82], "O45": [8.71, 7.35, 3.91], "O46": [5.45, 4.75, 1.84], "O47": [3.09, 7.82, 4.3], "O48": [0.4, 6.6, 9.75], "O49": [-0.14, 3.57, 2.92], "O51": [8.8, 1.63, 7.83], "O52": [-0.22, 6.29, 2.05], "O53": [9.38, 4.03, 9.86], "O56": [7.62, 10.26, 0.28], "O57": [9.88, 1.62, 5.0], "O59": [9.48, 9.61, 5.73], "O64": [5.72, 8.19, 4.54], "O66": [0.22, 1.12, 7.78], "O68": [9.63, 10.04, 2.28], "O70": [10.02, 1.01, -0.01], "O73": [1.73, 7.9, 1.61], "O74": [8.48, 2.06, 2.55], "O76": [0.06, 9.46, 10.7], "O79": [2.48, 6.59, 7.13], "O82": [0.25, 8.71, 4.12], "O84": [7.23, 8.37, 7.21], "O88": [0.73, 3.37, -0.06], "Zn90": [9.73, 5.56, 3.59], "Zn92": [7.22, 9.73, 8.94], "Zn94": [0.54, 1.57, 0.94], "Zn95": [3.4, 4.69, 1.1], "Zn96": [8.31, 6.48, 0.91], "Zn101": [8.22, 1.3, 0.82], "Zn102": [10.24, 1.34, 3.07], "Zn103": [0.32, 7.74, 5.9], "Zn104": [1.77, 7.42, 8.64], "Ir105": [9.43, 9.68, 10.88]}}, {"charge": "0", "unpaired_electrons": 0, "carriers": "on or beside the defect", "lowest_of_the_charges_tried_at_fermi_levels": "above 2.22 eV", "formation_energy_in_r2scan_ev": 5.05, "bonds_of_the_added_Ir": "O at 2.00, O at 2.02, O at 2.07, O at 2.09, O at 2.12, O at 2.27 Å", "other_minima": [{"uncorrected_energy_over_this_in_hse06_ev": 0.19, "unpaired_electrons": 2}, {"uncorrected_energy_over_this_in_hse06_ev": 0.27, "unpaired_electrons": 0}], "unpaired_electrons_tried_in_either_method": [0, 2, 4], "starts": {"HSE06": 3, "r²SCAN": 28}, "largest_force_ev_per_angstrom": 0.034, "relaxed_positions_of_atoms_that_moved_over_0.15_angstrom": {"Ga1": [0.15, 7.7, 0.61], "Ga4": [5.63, 6.27, 0.82], "Ga8": [9.63, 0.58, 6.5], "Ga10": [9.66, 8.96, 3.84], "Ga14": [9.08, 8.51, 7.22], "In19": [4.24, 6.91, 5.91], "In20": [10.52, 4.21, 1.07], "In21": [4.64, 4.17, 3.75], "In29": [10.4, 2.38, 8.95], "O31": [5.74, 8.5, 9.61], "O32": [6.31, 5.58, 4.41], "O35": [9.38, 7.7, 10.94], "O36": [10.03, 7.02, 6.94], "O42": [8.52, 4.89, 1.94], "O44": [9.27, 9.6, 8.75], "O45": [8.72, 7.37, 3.95], "O46": [5.46, 4.76, 1.86], "O47": [3.09, 7.82, 4.31], "O48": [0.43, 6.6, 9.75], "O49": [-0.14, 3.59, 2.97], "O51": [8.81, 1.68, 7.83], "O52": [-0.24, 6.33, 2.06], "O53": [9.39, 4.07, 9.89], "O56": [7.55, 10.34, 0.26], "O57": [9.89, 1.64, 5.02], "O59": [9.5, 9.63, 5.74], "O64": [5.73, 8.2, 4.54], "O66": [0.21, 1.14, 7.77], "O68": [9.57, 10.11, 2.4], "O70": [9.98, 1.09, -0.03], "O73": [1.75, 7.88, 1.61], "O74": [8.49, 2.12, 2.56], "O76": [0.14, 9.49, 10.73], "O77": [1.1, 8.91, 7.31], "O79": [2.54, 6.55, 7.18], "O82": [0.25, 8.71, 4.12], "O83": [4.59, 8.73, 1.7], "O84": [7.24, 8.38, 7.22], "O88": [0.73, 3.38, -0.03], "Zn90": [9.71, 5.58, 3.58], "Zn92": [7.27, 9.75, 8.98], "Zn94": [0.51, 1.48, 0.92], "Zn95": [3.4, 4.7, 1.11], "Zn96": [8.34, 6.51, 0.9], "Zn98": [6.26, 9.12, 0.85], "Zn101": [8.22, 1.3, 0.87], "Zn102": [10.22, 1.28, 3.08], "Zn103": [0.3, 7.74, 5.89], "Zn104": [1.8, 7.42, 8.65], "Ir105": [9.41, 9.71, 10.83]}}, {"charge": "−1", "unpaired_electrons": 1, "carriers": "on or beside the defect", "formation_energy_in_r2scan_ev": 7.25, "correction_included_in_hse06_ev": 0.03, "bonds_of_the_added_Ir": "O at 1.95, O at 1.95, O at 1.98, O at 2.22, Ga at 2.35, O at 2.44 Å", "atoms_with_most_spin": [{"atom": "Ir105", "spin": 0.69}, {"atom": "O76", "spin": 0.11, "from_the_added_atom_angstrom": 1.9, "bonds": "Ir at 1.95, In at 2.01, Zn at 2.03 Å"}, {"atom": "O68", "spin": 0.11, "from_the_added_atom_angstrom": 2.0, "bonds": "Ga at 1.80, Ir at 1.95 Å"}], "other_minima": [{"uncorrected_energy_over_this_in_hse06_ev": 0.5, "unpaired_electrons": 3}], "unpaired_electrons_tried_in_either_method": [1, 3], "starts": {"HSE06": 3, "r²SCAN": 26}, "largest_force_ev_per_angstrom": 0.037, "relaxed_positions_of_atoms_that_moved_over_0.15_angstrom": {"Ga1": [0.16, 7.5, 0.86], "Ga8": [9.3, 0.38, 6.48], "Ga9": [1.74, 3.38, 3.59], "Ga10": [9.61, 8.45, 3.89], "In22": [1.05, 10.45, 9.05], "In23": [10.03, 5.87, 8.6], "In26": [1.68, 4.87, 6.56], "O30": [6.55, 5.67, 10.09], "O33": [-0.21, -0.12, 2.42], "O34": [3.16, 0.24, 8.09], "O35": [8.9, 7.51, 10.29], "O36": [10.15, 7.13, 6.98], "O44": [9.07, 10.01, 7.85], "O45": [8.63, 6.86, 4.34], "O48": [0.5, 6.83, 9.84], "O49": [0.26, 2.89, 2.68], "O51": [8.81, 1.92, 7.72], "O59": [9.25, 9.51, 5.33], "O63": [11.0, 4.17, 7.44], "O65": [7.5, 0.62, 5.84], "O66": [0.69, 1.57, 8.26], "O68": [8.63, 8.67, 2.4], "O70": [10.09, 1.95, 0.1], "O73": [1.78, 8.04, 1.74], "O76": [-0.48, 10.01, 10.28], "O78": [1.84, 1.0, 10.74], "O82": [0.25, 8.41, 4.16], "O86": [6.67, 7.11, 1.71], "Zn91": [2.13, 2.72, 9.63], "Zn92": [7.53, 9.82, 9.04], "Zn93": [10.44, 3.3, 5.75], "Zn94": [0.2, 0.95, 0.81], "Zn96": [8.26, 6.23, 0.69], "Zn98": [6.53, 8.96, 0.85], "Zn100": [1.14, 9.77, 3.04], "Ir105": [9.63, 8.88, 11.51]}}, {"charge": "−2", "unpaired_electrons": 0, "carriers": "on or beside the defect", "formation_energy_in_r2scan_ev": 9.57, "correction_included_in_hse06_ev": 0.3, "bonds_of_the_added_Ir": "O at 1.89, O at 2.05, O at 2.07, Zn at 2.43 Å", "other_minima": [{"uncorrected_energy_over_this_in_hse06_ev": 0.1, "unpaired_electrons": 0}, {"uncorrected_energy_over_this_in_hse06_ev": 0.6, "unpaired_electrons": 2, "carriers": "some away from the defect"}], "unpaired_electrons_tried_in_either_method": [0, 2, 4], "starts": {"HSE06": 3, "r²SCAN": 21}, "largest_force_ev_per_angstrom": 0.033, "relaxed_positions_of_atoms_that_moved_over_0.15_angstrom": {"Ga1": [0.1, 7.49, 0.45], "Ga8": [9.3, 0.38, 6.56], "In22": [1.05, 10.41, 9.04], "In23": [10.07, 5.78, 8.52], "In27": [4.51, 9.96, 9.01], "O30": [6.59, 5.68, 10.09], "O31": [6.05, 8.55, 9.53], "O34": [3.16, 0.22, 8.08], "O35": [9.42, 7.0, 10.21], "O38": [2.88, 8.82, 9.68], "O39": [5.11, -0.2, 4.55], "O48": [0.72, 6.55, 9.63], "O52": [-0.19, 6.24, 1.91], "O56": [7.9, 10.19, 0.41], "O64": [6.04, 8.52, 4.1], "O66": [0.56, 1.39, 8.16], "O68": [9.33, 10.09, 2.59], "O71": [6.39, 0.08, 8.15], "O76": [-0.01, 9.24, 10.39], "O78": [1.85, 0.98, 10.66], "O84": [7.17, 8.05, 6.83], "Zn92": [7.56, 9.85, 9.1], "Zn96": [8.35, 6.25, 0.68], "Zn98": [6.46, 8.98, 0.83], "Ir105": [9.74, 9.53, 11.34]}}]}